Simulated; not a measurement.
{"formula": "Mg2Ag6Ga3", "space_group": "P-1", "property": "Bader charges", "method": {"name": "r²SCAN, with Bader's analysis of the density", "program": "our DFT code", "known_error": "In our tests on over 100 crystals, our DFT code's and VASP's mean charges of an element differed by 0.01 e in the median, and by about 0.3 e at most, in perchlorates, where our DFT code's match a calculation with all the electrons."}, "notes": ["Sites are numbered by element in the order of the structure's list, and are given only where an element's atoms differ by 0.05 e or more.", "A Bader charge is not an oxidation state: in a salt it's usually smaller, and in an alloy it also counts how the atoms share the space.", "Our own script averages the atoms' charges, and gives any maximum of the density on a bond between two like atoms of a non-metal or metalloid to those atoms.", "Electrons between the atoms, as in an electride, count as an atom's unless the density has a maximum there."], "structure": {"cell": {"a": 5.003, "b": 6.79, "c": 6.961, "alpha": 107.38, "beta": 109.07, "gamma": 106.07}, "sites": [["Mg", "2i", 0.2735, 0.7731, 0.6818], ["Ag", "2i", 0.2475, 0.0831, 0.4454], ["Ag", "2i", 0.2775, 0.4451, 0.2891], ["Ag", "2i", 0.305, 0.7566, 0.0965], ["Ga", "1a", 0, 0, 0], ["Ga", "2i", 0.2037, 0.3622, 0.7922]], "relaxed_in": "r²SCAN", "starting_structure": "a calculated one from the Alexandria database"}, "values": {"mean_charges_e": {"Mg": 1.56, "Ag": -0.51, "Ga": -0.01}, "charges_of_unlike_sites_e": {"Ag1": -0.48, "Ag2": -0.52, "Ag3": -0.54}, "mean_basin_volumes_Å3": {"Mg": 6.7, "Ag": 20.9, "Ga": 18.4}}, "ground_state": {"method": "r²SCAN", "program": "our DFT code", "energy_above_hull_meV_per_atom": 32, "magnetic_order": "none"}, "run_times": {"this_property": ["Our DFT code, r²SCAN single point with Bader charges (11 atoms, 490 k-points): 26 s on 16 vCPUs (AMD EPYC)."]}}